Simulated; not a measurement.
{"formula": "ZrTi3Fe4", "space_group": "P4/mmm", "property": "plasma frequency and Fermi velocity", "method": {"name": "r²SCAN", "program": "The DFT code and BoltzTraP2 26.3.1", "known_error": "In our tests on 28 metals, its plasma frequencies missed the measured ones by 13% in the median and were mostly too high, most of all in the magnets Fe and FeSn, at 1.7 and 2.6 times the measured."}, "notes": ["BoltzTraP2 interpolated the bands from 168 irreducible k-points. The sums over the Fermi surface are at 300 K, without spin–orbit coupling. The plasma frequency is Drude's, unscreened. All electrons are taken to have one mean free path λ, which isn't calculated. Correlations that make electrons heavier are left out.", "These are the figures of the magnetic order that is given, and can change much with that order.", "The remaining notes are on the crystal's structure and ground state.", "r²SCAN puts the magnetic metals Cr, Fe and Co too low in energy beside many of their compounds, so one that has been made can seem unstable, most of all where that element is among its competing phases.", "r²SCAN can give a metal moments that are too large, or that the real one lacks, and can choose the wrong order."], "structure": {"cell": {"a": 4.333, "c": 6.126}, "sites": [["Zr", "1a", 0, 0, 0], ["Ti", "1b", 0, 0, 0.5], ["Ti", "1c", 0.5, 0.5, 0], ["Ti", "1d", 0.5, 0.5, 0.5], ["Fe", "4i", 0, 0.5, 0.2596]], "relaxed_in": "r²SCAN", "starting_structure": "a calculated one from the Alexandria database"}, "values": {"plasma_frequency_eV": 5.29, "rms_fermi_velocity_1e5_m_per_s": 5.01, "resistivity_times_mean_free_path_1e-16_ohm_m2": 9.48, "lowest_plasma_frequency_eV": 5.27, "highest_plasma_frequency_eV": 5.3, "resistivity_times_mean_free_path_along_best_axis_1e-16_ohm_m2": 9.44, "resistivity_times_mean_free_path_along_worst_axis_1e-16_ohm_m2": 9.57, "spin_polarisation_of_current_percent": 27}, "ground_state": {"method": "r²SCAN", "program": "dft", "energy_above_hull_meV_per_atom": 76, "magnetic_order": "ferrimagnetic"}, "notes_on_the_results": {"notes": ["The plasma frequency is 5.30 eV in the ab plane and 5.27 along c, with a root mean square of 5.29.", "The resistivity times λ is 9.44 × 10⁻¹⁶ Ω m² in the ab plane and 9.57 along c, with a harmonic mean of 9.48.", "The mean plasma frequency is 4.21 eV for the majority spin and 3.20 eV for the minority spin, which add in squares. In these sums the two spins have 0.26 and 0.35 states per eV and atom, with root-mean-square velocities of 6.14 and 3.99 × 10⁵ m/s. With one relaxation time, the current's spin polarisation is 27%, in favour of the majority spin."]}, "run_times": {"this_property": ["r²SCAN single point with band energies, 3 runs (8 atoms, 768 k-points, spin-polarised): from 11 s (bands at 75 k-points) to 18 s (bands at 320 k-points) on 16 vCPUs (AMD EPYC), summing to 41 s.", "BoltzTraP2, band interpolation and Boltzmann transport, 2 runs (8 atoms): 14 s (17 bands, 75 irreducible k-points) and 17 s (18 bands, 168 irreducible k-points) on 4 vCPUs (AMD EPYC).", "Together these used 13 vCPU-minutes."]}}